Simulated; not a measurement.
{"formula": "ZrCr2", "space_group": "Cmcm", "property": "electron–phonon coupling and superconductivity", "method": {"name": "An attempt at harmonic phonons and their coupling to the electrons by linear response in r²SCAN, without spin–orbit coupling, and then at the isotropic Eliashberg equations, with an assumed μ* of 0.13, the conventional value (arXiv:cond-mat/9604124), which we take at the phonons' root mean square energy", "program": "dft", "known_error": "In our tests on 39 superconductors it gave 0.3 to 5.5 times the measured transition temperature, and typically 1.3 times, on 20 its λ was typically 1.5 times the value inferred from experiment, and a few metals that hardly superconduct, or don't, got transitions of up to 12 K."}, "notes": ["The remaining notes are on the crystal's structure and ground state.", "A real form can lie above another if it is made at high pressure or temperature. DFT can also misrank two forms, as r²SCAN puts rutile above anatase, and hcp Co above bcc.", "r²SCAN puts the magnetic metals Cr, Fe and Co too low in energy beside many of their compounds, so one that has been made can seem unstable, most of all where that element is among its competing phases.", "r²SCAN can give a metal moments that are too large, or that the real one lacks, and can choose the wrong order.", "r²SCAN's large moments on Cr made several metals' volumes over 5% too large in our tests."], "caution": "Some of these results are doubtful; see the notes after them.", "values": {"electron_phonon_coupling_lambda": null, "superconducting_temperature_K": null}, "structure": {"cell": {"a": 5.4, "b": 8.618, "c": 8.578}, "sites": [["Zr", "8f", 0, 0.3322, 0.0627], ["Cr", "4a", 0, 0, 0], ["Cr", "4c", 0, 0.8193, 0.25], ["Cr", "8g", 0.2493, 0.077, 0.25]], "relaxed_in": "r²SCAN", "starting_structure": "a measured one from the Crystallography Open Database"}, "ground_state": {"method": "r²SCAN", "program": "dft", "energy_above_hull_meV_per_atom": 135, "magnetic_order": "ferrimagnetic"}, "notes_on_the_results": {"notes": ["No value is given. The ground state has moments, which a run in PBEsol didn't keep, and this calculation is of the crystal without them.", "The run's numbers follow all the same. They may be far off.", "The DFT code relaxed the crystal again in r²SCAN, where its volume is 9.9% smaller, its cell's proportions change by 9%, its atoms move by up to 0.12 Å and its space group becomes P6_3/mmc. Linear response gave its harmonic phonons and their coupling to the electrons, on a mesh that stands for a supercell 15 Å wide. The electrons' smearing of 0.4 eV, with which the phonons were calculated, can hide a weak charge-density wave. For the sums over the Fermi surface, the phonons and their coupling were interpolated onto a much denser mesh.", "Coupling: λ = 0.32, with 0.61 states per eV per atom at r²SCAN's Fermi level. The density of states is averaged over much less than 0.1 eV, and a mean over that range differs from it. The phonons that couple have a logarithmic mean of 21.5 meV and a root mean square of 24.6 meV, so λ⟨ω²⟩ = 195 meV². That product goes inversely as the mass of the atoms that move, so it weighs light atoms most, and compares the strength of scattering only between crystals of like masses. The highest phonon is 40.3 meV.", "Phonons under 24.2 meV give half of λ. By wavevector, the 45% of the zone that couples most strongly gives half. The three lowest of the 36 branches give 17%. By the atoms that move, Zr gives 0.11 and Cr gives 0.21.", "Transition: the isotropic Eliashberg equations give none down to 0.1 K with an assumed repulsion of μ* = 0.13, and 0.21 K with 0.10.", "The coupling makes the electrons 1 + λ = 1.32 times as heavy, and with that their heat capacity over the temperature is γ = 5.69 mJ/(mol K²) per formula unit. The bands alone give a plasma energy of E = 3.4 eV and a Fermi speed of v = 0.33 × 10⁶ m/s, in the mean over directions. With no isotropic transition, no gap, penetration depth or coherence length is given.", "With an eighth of the points on the mesh for the Fermi surface, λ comes out within 1%. The full mesh's density of states is within 3% of the converged one. The phonons' own mesh wasn't refined. At q = (0.5, 0, 0) and q = (0.5, 0, 0.5) in the reciprocal axes of the cell that it relaxes to, in another space group, where a distortion would double the primitive cell, the phonons are merely interpolated, so an instability there could be missed.", "The remaining notes are on the crystal's structure and ground state.", "Its volume ends 7% larger than in the measured structure from which it began, which is beyond the usual error.", "The crystal's relaxation began in space group P6_3/mmc with 12 atoms in the primitive cell, and didn't keep that symmetry.", "Another structure of this formula, one from the Materials Project in space group I4_1/amd, lies 16 meV per atom below the crystal.", "A non-collinear magnetic order, of which none was calculated, is likely to be lower."]}, "run_times": {"this_property": ["r²SCAN single point (12 atoms, 48 k-points): 7 s on 4 vCPUs (AMD EPYC).", "r²SCAN relaxation, 3 runs (12 atoms): from 10 s (240 k-points, 4 steps) to 16 s (480 k-points, 4 steps) on 16 vCPUs (AMD EPYC), summing to 40 s.", "r²SCAN DFPT electron–phonon coupling with its ground state, Boltzmann resistivity and Eliashberg equations (12 atoms, 144 k-points, 18-point q-mesh, 3,888-point fine k- and q-mesh): 13 min on 60 vCPUs (Intel Xeon).", "Together these used 14 vCPU-hours."]}}